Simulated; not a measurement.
{"formula": "MgPtPuO6", "space_group": "P-31c", "property": "electric field gradients and quadrupole couplings", "method": {"name": "r²SCAN", "program": "dft", "known_error": "In our tests on 74 crystals, none a known magnet or with a U, 83 quadrupole couplings lay typically 10% from the measured ones, but small ones can be far off, and in four salts with nearly degenerate d orbitals Fe's Mössbauer splittings were mostly 1.6 to 3 times too large."}, "notes": ["The gradients are for atoms at rest. Vzz is the tensor's principal value of largest size. A coupling is the size of eQVzz/h, for the isotope's tabulated quadrupole moment Q (Stone, IAEA, INDC(NDS)-0833, 2021).", "Spin–orbit coupling is left out, which can move the gradients at and beside Pt and Pu. In our tests it moved some heavy elements' by next to nothing, and Bi's in Bi₂Se₃ by over half.", "The gradients are those of the magnetic state, whose order, uneven filling of the orbitals or slight distortion can give a site a gradient or an asymmetry that the structure's symmetry forbids. Where it makes a site's atoms differ, the largest is given. An NQR line leaves out the hyperfine field of that order, which would split it.", "The remaining notes are on the crystal's structure and ground state.", "A partly filled 5f shell has several states in r²SCAN, and a calculation can end in one that is up to 0.1 eV per atom above the lowest, with another gap and another ranking of the magnetic orders.", "r²SCAN puts the filled 5f levels of plutonium too high and the empty ones too low, so the real gap may be much wider than r²SCAN's, as it was by 1.5 to 2 eV in our tests of three dioxides.", "The ground state's two gaps alone don't show whether spin–orbit coupling has inverted the bands.", "With spin–orbit coupling a gap in r²SCAN is usually too narrow, unless the bands are inverted, so it needn't be nearer the real one than the gap without.", "r²SCAN can choose the wrong magnetic order, or give one to a crystal that really has none."], "caution": "The crystal's structure or ground state is in some doubt; see the notes after the results.", "structure": {"cell": {"a": 5.202, "c": 9.153}, "sites": [["Mg", "2b", 0, 0, 0], ["Pt", "2c", "1/3", "2/3", 0.25], ["Pu", "2d", "2/3", "1/3", 0.25], ["O", "12i", 0.011, 0.3443, 0.1293]], "relaxed_in": "r²SCAN", "starting_structure": "a calculated one from the Alexandria database"}, "values": {"sites": {"Mg": {"Vzz_1e21_V_per_m2": 0.008, "asymmetry": 0.0, "Vzz_axis": "along c", "isotope": "25Mg", "quadrupole_coupling_size_MHz": 0.039, "highest_NQR_line_MHz": 0.012}, "Pt": {"Vzz_1e21_V_per_m2": null}, "Pu": {"Vzz_1e21_V_per_m2": null}, "O": {"Vzz_1e21_V_per_m2": 10.6, "asymmetry": 0.72, "isotope": "17O", "quadrupole_coupling_size_MHz": 6.54, "highest_NQR_line_MHz": 1.81}}}, "ground_state": {"method": "r²SCAN", "program": "dft", "energy_above_hull_meV_per_atom": 80, "magnetic_order": "antiferromagnetic"}, "notes_on_the_results": {"notes": ["In 10²¹ V/m², Vzz comes out as −8.58 (asymmetry 0.00) at Pt. That isn't given as a value, since it's what is left of large parts that cancel, on which our codes have disagreed.", "In 10²¹ V/m², Vzz comes out as +39.7 (asymmetry 0.00) at Pu. That isn't given as a value, since the f shell may be partly filled, and this calculation can't be relied on for which of its orbitals are filled.", "The remaining notes are on the crystal's structure and ground state.", "The ground state's moments on plutonium are the spins alone, without the orbital moments that spin–orbit coupling brings. The real moments on plutonium, and their order, may be quite different, or they may vanish."]}, "run_times": {"this_property": ["r²SCAN single point with electric field gradients (18 atoms, 196 k-points, spin-polarised): 55 s on 16 vCPUs (Intel Xeon)."]}}